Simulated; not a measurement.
{"formula": "MnB4", "space_group": "P2_1/c", "property": "the elastic constants, and the bulk, shear and Young's moduli", "method": {"name": "small strains, starting from the crystal as relaxed in AM05", "program": "VASP 6.6.1", "run_in": "AM05", "as_run": ["VASP strained the relaxed crystal, in AM05."], "in_general": "The cell is strained slightly along each independent direction, its atoms are relaxed, and the elastic constants are read from the stresses, in the ground state's own method and magnetic order. The moduli are Hill's means for a dense polycrystal at 0 K. They say how a perfect crystal gives at first, and nothing of when it yields or breaks. Our DFT code, VASP or ABINIT gives the forces and stresses, and our own scripts fit the constants to them. Outside our DFT code they also relax the atoms, and they correct VASP's stress for its cutoff."}, "notes": ["VASP strained the relaxed crystal, in AM05."], "values": {"bulk_modulus_in_GPa": 293, "shear_modulus_in_GPa": 252, "Young's_modulus_in_GPa": 588}, "structure": {"cell": {"a": 5.37, "b": 5.332, "c": 5.407, "beta": 114.52}, "sites": [["Mn", "4e", 0.2293, 0.0006, 0.2222], ["B", "4e", 0.1351, 0.6868, 0.3613], ["B", "4e", 0.1711, 0.1293, 0.8229], ["B", "4e", 0.3372, 0.6295, 0.1568], ["B", "4e", 0.372, 0.1816, 0.6225]], "relaxed_in": "AM05", "starting_structure": "a calculated one from the Materials Project"}, "notes_on_the_results": {"notes": ["Elastic constants in GPa (atoms relaxed under strains of about 2%, x along a and y in the plane of a and b): C₁₁ = 556, C₁₂ = 96.0, C₁₃ = 115, C₂₂ = 923, C₂₃ = 115, C₃₃ = 566, C₄₄ = 252, C₅₅ = 212, C₆₆ = 250, C₁₅ = 16.7, C₂₅ = 3.6, C₃₅ = −15.2, C₄₆ = −9.3.", "A polycrystal, by Hill's mean: bulk modulus 293 GPa, shear modulus 252 GPa, Young's modulus 588 GPa, Poisson's ratio 0.17."]}, "run_times": {"this_calculation": ["The learned potential PET-OMat, finite-difference Hessian to precondition DFT's relaxation, 8 runs (20 atoms): 13 to 15 s each on 4 vCPUs (AMD EPYC), summing to 1.9 min.", "VASP, AM05 relaxation in a fixed cell for the elastic constants, 8 runs (20 atoms, 11×11×11 k-mesh): from 15 min (4 steps) to 1.8 h (5 steps) on 32 vCPUs (AMD EPYC), summing to 6.7 h.", "Together these used 213 vCPU-hours."]}}